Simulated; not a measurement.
{"formula": "CuC10N3H9Cl2", "space_group": "C2", "property": "relaxed structure and formation energy", "method": {"name": "r²SCAN+rVV10", "program": "dft", "known_error": "On molecular and organic crystals with hydrogen in our tests, none with a Hubbard U, it put 14 formation energies 0.1 eV per atom below their measured enthalpies, and made volumes 5% too small, on average. Its competing phases and elements may have used any of our builds. Put on one zero, their energies agreed within 0.13 meV per atom in nine of ten, but about one magnetic run in fifty ended in another state."}, "notes": ["The hull is built from a list of measured and predicted phases of these elements, in the same method. Most of those were relaxed by a learned potential and then loosely by DFT, which in a few left the potential's cell as it was.", "In our tests the cohesive energies of 22 transition metals missed by 0.4 eV per atom on average, and a compound carries its elements' errors in proportion.", "The formation energy leaves out zero-point energy, which matters with so much hydrogen, and in our tests those of compounds rich in N–H bonds lay 0.06 to 0.19 eV per atom below their measured enthalpies.", "The cohesive energy is relative to free atoms, and not to free molecules.", "An organic compound can lie far above the hull and still keep, since its bonds change only over high barriers.", "A label such as C1 counts that element's sites, in the structure's order.", "The formation energy is relative to fcc Cu, graphite, N₂ molecules, H₂ molecules and Cl₂ molecules.", "Our list of phases has no other structure of this formula, so none was compared.", "r²SCAN binds monovalent Cu in halides too weakly against divalent Cu and the metal, by 0.3 to 0.5 eV for each Cu atom in our tests against measurement. So it makes the real CuCl, CuBr and CuI unstable, and halides with less Cu too stable.", "Without a U, the gap in r²SCAN+rVV10 of a compound with moments on an open d shell can be several times too narrow.", "r²SCAN+rVV10 can choose the wrong magnetic order, or give one to a crystal that really has none."], "caution": "Some of these results are doubtful; see the notes after them.", "values": {"formation_energy_eV_per_atom": -0.134, "energy_above_hull_meV_per_atom": 228, "cohesive_energy_eV_per_atom": 4.9, "band_gap_eV": 0.99, "gap_is_direct": false, "least_direct_gap_eV": 1.05, "density_g_per_cm3": 1.9, "volume_Å3_per_atom": 10.69, "magnetic_order": "ferromagnetic", "kind_of_order_is_decided_in_this_method": false, "net_moment_μB_per_formula_unit": 1.0, "dimensions_of_bonding": 0, "is_polar": true, "nearest_neighbours_Å": {"N–H": 1.02, "C–H": 1.08, "C–N": 1.34, "Cu–N": 1.95, "Cu–Cl": 2.24}, "neighbours": {"Cu": "2 N at 1.95 Å (94° apart) and 2 Cl at 2.24 Å [CuN₂Cl₂, with angles of 94, 98, 100 and 136°]", "C1": "2 N at 1.34 and 1.37 Å and 1 C at 1.40 Å", "C2, C4 and C5": "1 H at 1.08 Å and 2 C at 1.37 to 1.40 Å (C–C–C 118 to 119°)", "C3": "1 H at 1.08 Å, 1 N at 1.35 Å and 1 C at 1.37 Å (N–C–C 123°)", "N1": "1 H at 1.02 Å and 2 C at 1.37 Å (C–N–C 132°)", "N2": "2 C at 1.34 and 1.35 Å (119° apart) and 1 Cu at 1.95 Å", "H1": "1 N at 1.02 Å, facing 2 Cl at 2.58 Å (N–H···Cl 139°)", "H2, H3, H4 and H5": "1 C at 1.08 Å", "Cl": "1 Cu at 2.24 Å"}, "lowest_mixture_of_other_formulas": [{"formula": "NH4Cl", "space_group": "P-43m", "share_of_atoms": 0.48, "formation_energy_eV_per_atom": -0.706, "structure_is_from": "the Materials Project"}, {"formula": "C", "share_of_atoms": 0.38}, {"formula": "C3H6N6", "space_group": "P2_1/c", "share_of_atoms": 0.1, "formation_energy_eV_per_atom": -0.23}, {"formula": "Cu", "share_of_atoms": 0.04}], "energy_above_that_mixture_meV_per_atom": 228}, "measured": ["Measured at an unlisted temperature: a = 14.664 Å, b = 7.697 Å, c = 5.080 Å and β = 96.71° (Spodine et al., Acta Crystallographica C, 1996; COD 2005040). The relaxed volume is 6.1% smaller. In the measured cell, the relaxed fractional coordinates put every atom but H within 0.09 Å of its measured place, and every H within 0.17 Å. A measured place of H is often rough, above all where it was found with X-rays, which hardly see H and put it too near the atom that it is bonded to.", "Measured: volume 11.39 Å³/atom (293 K, diffraction)."], "structure": {"cell": {"a": 14.042, "b": 7.662, "c": 4.98, "beta": 94.01}, "sites": [["Cu", "2a", 0, 0.0024, 0], ["C", "4c", 0.0589, 0.6546, 0.2012], ["C", "4c", 0.1048, 0.541, 0.39], ["C", "4c", 0.1292, 0.893, 0.423], ["C", "4c", 0.1633, 0.6093, 0.5971], ["C", "4c", 0.1759, 0.7895, 0.6155], ["N", "2a", 0, 0.5821, 0], ["N", "4c", 0.0715, 0.8283, 0.2184], ["H", "2a", 0, 0.449, 0], ["H", "4c", 0.0926, 0.4019, 0.3704], ["H", "4c", 0.1358, 0.0336, 0.4285], ["H", "4c", 0.1978, 0.523, 0.7462], ["H", "4c", 0.2205, 0.8487, 0.7763], ["Cl", "4c", 0.1169, 0.1944, 0.9356]], "relaxed_in": "r²SCAN+rVV10", "before_relaxation": {"source": "a measured one from the Crystallography Open Database", "space_group": "C2", "cell": {"a": 14.664, "b": 7.697, "c": 5.08, "beta": 96.71}, "sites": [["Cu", "2a", 0, 0, 0], ["C", "4c", 0.0572, 0.6535, 0.2044], ["C", "4c", 0.1032, 0.5443, 0.3909], ["C", "4c", 0.1273, 0.8899, 0.4288], ["C", "4c", 0.1619, 0.6087, 0.596], ["C", "4c", 0.1732, 0.7895, 0.6157], ["N", "2a", 0, 0.5853, 0], ["N", "4c", 0.0699, 0.8283, 0.2217], ["H", "2a", 0, 0.4684, 0], ["H", "4c", 0.0937, 0.4213, 0.3723], ["H", "4c", 0.1359, 0.0134, 0.4405], ["H", "4c", 0.194, 0.5318, 0.7237], ["H", "4c", 0.213, 0.8386, 0.7601], ["Cl", "4c", 0.1121, 0.191, 0.9419]]}}, "notes_on_the_results": {"notes": ["DFT reaches this structure both by itself and after a learned potential has taken the relaxation's first steps. No distortion of lower symmetry was looked for, except any that an order of spins or orbitals brings, so the crystal may be unstable against one.", "Another state ties with parallel spins, which are shown by convention.", "The lowest orders that were compared lie within 1 meV per magnetic atom of each other, so in this method the crystal would order only below about 10 K, if at all, unless other pairs of spins couple more strongly.", "Its volume ends 6% smaller than in the measured structure from which it began. The calculation leaves out thermal and zero-point expansion.", "The strongest bonds, judged by their lengths, form separate CuC₁₀N₃H₉Cl₂ groups, and the shortest contact between those is H–H at 2.55 Å. Between atoms other than H it is C–N at 3.16 Å.", "The magnetic order is undecided, since the lowest states are too close to rank with confidence.", "The gap depends on the order: in r²SCAN+rVV10 and on the same k-points, another state, with opposed spins and no net moment, has a gap that is 0.06 eV wider.", "The band gap is indirect, from a point near k = (0.75, 0.25, 0.17) to the zone-boundary point k = (1, 0, −0.5). Both edges of the gap belong to the minority spin. The least direct gap within one spin lies at a point near k = (0.62, 0, 0.29). Here k is in the reciprocal axes of the conventional cell."]}, "run_times": {"relaxation_and_ground_state": ["The learned potential PET-MAD, first guess at the structure, which DFT may not use (25 atoms): 14 s on 4 vCPUs (Intel Xeon).", "r²SCAN+rVV10 single point, 12 runs: from 6 s (25 atoms, 64 k-points, light settings) to 26 s (25 atoms, 192 k-points, spin-polarised) on 16 vCPUs (AMD EPYC), summing to 2.8 min.", "r²SCAN+rVV10 relaxation, 6 runs (spin-polarised): from 15 s (25 atoms, 64 k-points, 2 steps) to 70 s (50 atoms, 96 k-points, 2 steps) on 16 vCPUs (AMD EPYC), summing to 3.4 min.", "r²SCAN+rVV10 single point with band energies, 2 runs (25 atoms, 192 k-points, spin-polarised): 34 s (bands at 50 k-points) and 55 s (bands at 152 k-points) on 16 vCPUs (AMD EPYC).", "Together these used 2.1 vCPU-hours."]}}